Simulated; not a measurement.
{"formula": "C14H9IN2", "space_group": "P-1", "property": "effective masses", "method": {"name": "r²SCAN+rVV10 without spin–orbit coupling or phonons, as the bare bands' conductivity masses, averaged over each edge's carriers at 300 K", "program": "The DFT code and BoltzTraP2 26.3.1"}, "notes": ["A carrier's mass is the harmonic mean over directions.", "The distance to the next band is the least at one k-point, among the states within 0.1 eV of the edge.", "A density-of-states mass gives the effective density of states at 300 K, and can lie under the conductivity mass where a band isn't parabolic.", "Spin–orbit coupling on its heavy atoms can change the masses markedly.", "Values are capped at 50 mₑ. A heavier mass is only rough, and the interpolation's noise can make it far too light.", "Coordinates of k are in the reciprocal axes of the conventional cell.", "The remaining notes are on the crystal's structure and ground state.", "In a crystal of molecules, the gap in r²SCAN+rVV10 was typically 35 to 45% narrower than by G₀W₀ in our tests."], "caution": "Some of these results are doubtful; see the notes after them.", "structure": {"cell": {"a": 4.047, "b": 11.338, "c": 13.416, "alpha": 71.2, "beta": 90.4, "gamma": 83.82}, "sites": [["C", "2i", 0.0055, 0.3408, 0.377], ["C", "2i", 0.0196, 0.1676, 0.5789], ["C", "2i", 0.1333, 0.7098, 0.4401], ["C", "2i", 0.134, 0.6231, 0.5417], ["C", "2i", 0.1548, 0.2187, 0.3971], ["C", "2i", 0.1638, 0.1321, 0.498], ["C", "2i", 0.198, 0.2435, 0.9726], ["C", "2i", 0.2237, 0.3639, 0.9739], ["C", "2i", 0.2781, 0.0865, 0.8845], ["C", "2i", 0.3154, 0.2088, 0.887], ["C", "2i", 0.3625, 0.4498, 0.8902], ["C", "2i", 0.4057, 0.7443, 0.2841], ["C", "2i", 0.4629, 0.294, 0.8029], ["C", "2i", 0.4818, 0.415, 0.8061], ["H", "2i", 0.0028, 0.5921, 0.7016], ["H", "2i", 0.0337, 0.0996, 0.6577], ["H", "2i", 0.0858, 0.1765, 0.0361], ["H", "2i", 0.1341, 0.3902, 0.0405], ["H", "2i", 0.2505, 0.528, 0.5565], ["H", "2i", 0.2795, 0.0369, 0.5147], ["H", "2i", 0.3785, 0.5446, 0.8905], ["H", "2i", 0.4086, 0.5196, 0.2592], ["H", "2i", 0.4263, 0.8414, 0.2802], ["N", "2i", 0.243, 0.9879, 0.8808], ["N", "2i", 0.274, 0.6677, 0.3613], ["I", "2i", 0.3727, 0.1648, 0.2746]], "relaxed_in": "r²SCAN+rVV10", "starting_structure": "a measured one from the Crystallography Open Database"}, "values": {"electron_mass_mₑ": 5.6, "electron_masses_by_direction_mₑ": {"along a": 2.4, "at 18° from the normal to the ac plane": 14, "at 18° from c": 30}, "electron_density_of_states_mass_mₑ": 5.0, "effective_density_of_conduction_states_at_300_K_per_cm3": 2.8e+20, "conduction_bottom_at": "Γ", "distance_to_the_next_conduction_band_eV": 0.01, "hole_mass_mₑ": 34, "hole_masses_by_direction_mₑ": {"at 28° from the normal to the bc plane": 20, "at 10° from [110]": 40, "at 17° from the normal to the ab plane": "over 50"}, "hole_density_of_states_mass_mₑ": 12, "effective_density_of_valence_states_at_300_K_per_cm3": 1.1e+21, "valence_top_at": "zone-boundary point k = (0.5, 0.5, 0.5)", "distance_to_the_next_valence_band_eV": 0.03}, "ground_state": {"method": "r²SCAN+rVV10", "program": "dft", "energy_above_hull_meV_per_atom": 298, "magnetic_order": "none"}, "notes_on_the_results": {"notes": ["Holes, whose edge lies at the zone-boundary point k = (0.5, 0.5, 0.5): 20.1 mₑ at 28° from the normal to the bc plane, 39.5 at 10° from [110] and 75 at 17° from the normal to the ab plane, with a harmonic mean of 34.0. Their density-of-states mass, with all bands and valleys, is 12.4 mₑ. At the edge's own wavevector, the next band lies 0.12 eV lower. Among the states within 0.1 eV of the edge, that vertical distance falls to about 0.03 eV.", "HSE06 puts the valence top at zone-boundary point k = (0.5, 0, −0.5), so the holes' masses may differ from these."], "on_the_method": {"known_error": "We have no test on crystals of molecules or on bands as narrow as its electrons' and holes', whose masses depend strongly on the functional, and whose real carriers often hop as small polarons."}}, "run_times": {"this_property": ["r²SCAN+rVV10 single point with band energies, 4 runs (52 atoms, 20 k-points): from 30 s (bands at 55 k-points) to 2.5 min (bands at 320 k-points) on 16 vCPUs (Intel Xeon), summing to 4.8 min.", "BoltzTraP2, band interpolation and Boltzmann transport (52 atoms, 4 bands, 193 irreducible k-points): 3 s on 4 vCPUs (AMD EPYC).", "Together these used 77 vCPU-minutes."]}}